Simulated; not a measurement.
{"formula": "Sc6GaAs2", "space_group": "P-62m", "property": "magnetic moments under pressure", "method": {"name": "r²SCAN, from cells of slightly less and more volume with the shape and atoms relaxed, at 0 K", "program": "dft", "known_error": "In our tests of r²SCAN on three strongly magnetic metals, the net moment's fall with pressure was within 12% of the measured one in two of them, but three times too small in YFe₂, and in 29 crystals whose d ln m/d ln V was 1 or more, another meta-GGA found no magnetic order in half, and typically differed by a factor of two in the rest."}, "notes": ["The remaining notes are on the crystal's structure and ground state.", "r²SCAN can give a metal moments that are too large, or that the real one lacks, and can choose the wrong order."], "values": {"log_moment_slope_with_log_volume": 0.2, "hydrostatic_bulk_modulus_GPa": 82.1}, "structure": {"cell": {"a": 7.283, "c": 4.045}, "sites": [["Sc", "3f", 0.4126, 0, 0], ["Sc", "3g", 0.7493, 0, 0.5], ["Ga", "1a", 0, 0, 0], ["As", "2d", "1/3", "2/3", 0.5]], "relaxed_in": "r²SCAN", "starting_structure": "a calculated one from the Alexandria database"}, "ground_state": {"method": "r²SCAN", "program": "dft", "energy_above_hull_meV_per_atom": 21, "magnetic_order": "ferromagnetic"}, "notes_on_the_results": {"notes": ["With 2% less and more volume (steps of 0.02 in ln V), and the shape and atoms relaxed, in the same magnetic order, the pressure changes by +1.71 and −1.58 GPa, which is a bulk modulus of 82.1 GPa. Each 1% of volume changes a by 0.30% and c by 0.40%.", "The integral of the spin density's size, which is 0.72 μB per atom, changes by −0.41% when squeezed and by +0.40% when stretched, so d ln m/d ln V is 0.20. The net moment changes by −0.016 and +0.015 μB per formula unit."]}, "run_times": {"this_property": ["r²SCAN relaxation in a fixed cell, 5 runs (9 atoms, 588 k-points, spin-polarised): from 15 s to 97 s (both of those: 2 steps) on 16 vCPUs, summing to 3.2 min."]}}